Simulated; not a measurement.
{"series": "Mg adatoms at steps of Cu", "what_changes": "the step", "about": "These values are gathered from the members' own records, and the series may have further members that aren't given here. A pair of members is compared in the methods that have both. The methods disagree on it if two put it in opposite orders, each by more than any stated margin, and it's otherwise too close to tell if one is within that margin. Signs are counted likewise. A percentage is null where the mean size is within the margin. Agreement between methods doesn't show that they're right.", "quantities": [{"quantity": "barrier for hopping along the step's foot, in eV", "methods_and_checks": ["Plane-wave PAW in the DFT code. Sites and paths were searched on a learned potential that was corrected to each member's first method, and were converged in every semilocal one, while any hybrid's values are single points. The steps lie only four to six rows apart, and wider terraces weren't tried. That, the slab's thinness and its k-mesh can each move a small value by a large part of itself. A barrier for hopping is the highest saddle on the lowest route that was found from the adatom's lowest site to a copy of it, less that site's energy. Against 5 measured barriers along steps, r²SCAN+rVV10's median error is 35% (0.27 eV), and against 10 measured Ehrlich–Schwoebel barriers it is 0.15 eV (120% of their mean size), with 0.68 eV the worst. PBEsol's are 39% and 136%, and RPBE's 30% and 98%. Always guessing the median measured value would err by 18% and 0.05 eV (44%), so both miss our marks. It was noticed afterwards that one measured descent probably counts from a trap at the step's brink. Counted so, r²SCAN+rVV10's median error falls to 0.10 eV (85%), which still misses. Real steps have kinks, at which descent can be easier."], "members": [{"member": "a B step (with a triangular microfacet) of Cu(111)", "r²SCAN+rVV10": 0.172, "PBEsol": 0.177, "RPBE": 0.165}, {"member": "a close-packed step of Cu(100)", "r²SCAN+rVV10": 0.205, "PBEsol": 0.199, "RPBE": 0.183}, {"member": "an A step (with a square microfacet) of Cu(111)", "r²SCAN+rVV10": 0.159, "PBEsol": 0.156, "RPBE": 0.15}], "agreement": {"margin": 0.02, "all methods": {"on_each_member's_sign": {"agree": 3, "disagree": 0}, "on_each_pair's_order": {"agree": 1, "disagree": 0, "too_close_to_tell": 2}}, "PBEsol against r²SCAN+rVV10": {"on_each_member's_sign": {"agree": 3, "disagree": 0}, "on_each_pair's_order": {"agree": 2, "disagree": 0, "too_close_to_tell": 1}, "mean_difference": -0.00133, "mean_absolute_difference_as_percent_of_the_mean_size": 2.6, "mean_absolute_difference_in_changes_between_members_as_percent_of_their_mean_size": 23.9}, "RPBE against r²SCAN+rVV10": {"on_each_member's_sign": {"agree": 3, "disagree": 0}, "on_each_pair's_order": {"agree": 1, "disagree": 0, "too_close_to_tell": 2}, "mean_difference": -0.0127, "mean_absolute_difference_as_percent_of_the_mean_size": 7.1, "mean_absolute_difference_in_changes_between_members_as_percent_of_their_mean_size": 32.6}}}, {"quantity": "Ehrlich–Schwoebel barrier, by a hop, in eV", "methods_and_checks": ["Plane-wave PAW in the DFT code. Sites and paths were searched on a learned potential that was corrected to each member's first method, and were converged in every semilocal one, while any hybrid's values are single points. The steps lie only four to six rows apart, and wider terraces weren't tried. That, the slab's thinness and its k-mesh can each move a small value by a large part of itself. An Ehrlich–Schwoebel barrier is the descent's saddle less that of the terrace's hop. Against 5 measured barriers along steps, r²SCAN+rVV10's median error is 35% (0.27 eV), and against 10 measured Ehrlich–Schwoebel barriers it is 0.15 eV (120% of their mean size), with 0.68 eV the worst. PBEsol's are 39% and 136%, and RPBE's 30% and 98%. Always guessing the median measured value would err by 18% and 0.05 eV (44%), so both miss our marks. It was noticed afterwards that one measured descent probably counts from a trap at the step's brink. Counted so, r²SCAN+rVV10's median error falls to 0.10 eV (85%), which still misses. Real steps have kinks, at which descent can be easier."], "members": [{"member": "a B step (with a triangular microfacet) of Cu(111)", "r²SCAN+rVV10": 0.449, "PBEsol": 0.435, "RPBE": 0.34}, {"member": "a close-packed step of Cu(100)", "r²SCAN+rVV10": 0.389, "PBEsol": 0.382, "RPBE": 0.282}, {"member": "an A step (with a square microfacet) of Cu(111)", "r²SCAN+rVV10": 0.494, "PBEsol": 0.475, "RPBE": 0.365}], "agreement": {"margin": 0.02, "all methods": {"on_each_member's_sign": {"agree": 3, "disagree": 0}, "on_each_pair's_order": {"agree": 3, "disagree": 0}}, "PBEsol against r²SCAN+rVV10": {"on_each_member's_sign": {"agree": 3, "disagree": 0}, "on_each_pair's_order": {"agree": 3, "disagree": 0}, "mean_difference": -0.0133, "mean_absolute_difference_as_percent_of_the_mean_size": 3.0, "mean_absolute_difference_in_changes_between_members_as_percent_of_their_mean_size": 11.4}, "RPBE against r²SCAN+rVV10": {"on_each_member's_sign": {"agree": 3, "disagree": 0}, "on_each_pair's_order": {"agree": 3, "disagree": 0}, "mean_difference": -0.115, "mean_absolute_difference_as_percent_of_the_mean_size": 25.9, "mean_absolute_difference_in_changes_between_members_as_percent_of_their_mean_size": 21.0}}}, {"quantity": "Ehrlich–Schwoebel barrier, by exchange, in eV", "methods_and_checks": ["Plane-wave PAW in the DFT code. Sites and paths were searched on a learned potential that was corrected to each member's first method, and were converged in every semilocal one, while any hybrid's values are single points. The steps lie only four to six rows apart, and wider terraces weren't tried. That, the slab's thinness and its k-mesh can each move a small value by a large part of itself. An Ehrlich–Schwoebel barrier is the descent's saddle less that of the terrace's hop. Against 5 measured barriers along steps, r²SCAN+rVV10's median error is 35% (0.27 eV), and against 10 measured Ehrlich–Schwoebel barriers it is 0.15 eV (120% of their mean size), with 0.68 eV the worst. PBEsol's are 39% and 136%, and RPBE's 30% and 98%. Always guessing the median measured value would err by 18% and 0.05 eV (44%), so both miss our marks. It was noticed afterwards that one measured descent probably counts from a trap at the step's brink. Counted so, r²SCAN+rVV10's median error falls to 0.10 eV (85%), which still misses. Real steps have kinks, at which descent can be easier."], "members": [{"member": "a B step (with a triangular microfacet) of Cu(111)", "r²SCAN+rVV10": 0.311, "PBEsol": 0.308, "RPBE": 0.218}, {"member": "a close-packed step of Cu(100)", "r²SCAN+rVV10": 0.481, "PBEsol": 0.479, "RPBE": 0.334}, {"member": "an A step (with a square microfacet) of Cu(111)", "r²SCAN+rVV10": 0.581, "PBEsol": 0.572, "RPBE": 0.413}], "agreement": {"margin": 0.02, "all methods": {"on_each_member's_sign": {"agree": 3, "disagree": 0}, "on_each_pair's_order": {"agree": 3, "disagree": 0}}, "PBEsol against r²SCAN+rVV10": {"on_each_member's_sign": {"agree": 3, "disagree": 0}, "on_each_pair's_order": {"agree": 3, "disagree": 0}, "mean_difference": -0.00467, "mean_absolute_difference_as_percent_of_the_mean_size": 1.0, "mean_absolute_difference_in_changes_between_members_as_percent_of_their_mean_size": 2.6}, "RPBE against r²SCAN+rVV10": {"on_each_member's_sign": {"agree": 3, "disagree": 0}, "on_each_pair's_order": {"agree": 3, "disagree": 0}, "mean_difference": -0.136, "mean_absolute_difference_as_percent_of_the_mean_size": 29.7, "mean_absolute_difference_in_changes_between_members_as_percent_of_their_mean_size": 27.8}}}, {"quantity": "energy at the step's foot, from the terrace, in eV", "methods_and_checks": ["Plane-wave PAW in the DFT code. Sites and paths were searched on a learned potential that was corrected to each member's first method, and were converged in every semilocal one, while any hybrid's values are single points. The steps lie only four to six rows apart, and wider terraces weren't tried. That, the slab's thinness and its k-mesh can each move a small value by a large part of itself. It is negative where the step's foot binds the adatom more strongly than the terrace does. It wasn't checked against measurements."], "members": [{"member": "a B step (with a triangular microfacet) of Cu(111)", "r²SCAN+rVV10": -0.595, "PBEsol": -0.598, "RPBE": -0.503}, {"member": "a close-packed step of Cu(100)", "r²SCAN+rVV10": -0.48, "PBEsol": -0.469, "RPBE": -0.398}, {"member": "an A step (with a square microfacet) of Cu(111)", "r²SCAN+rVV10": -0.492, "PBEsol": -0.502, "RPBE": -0.432}], "agreement": {"margin": 0.02, "all methods": {"on_each_member's_sign": {"agree": 3, "disagree": 0}, "on_each_pair's_order": {"agree": 2, "disagree": 0, "too_close_to_tell": 1}}, "PBEsol against r²SCAN+rVV10": {"on_each_member's_sign": {"agree": 3, "disagree": 0}, "on_each_pair's_order": {"agree": 2, "disagree": 0, "too_close_to_tell": 1}, "mean_difference": -0.000667, "mean_absolute_difference_as_percent_of_the_mean_size": 1.5, "mean_absolute_difference_in_changes_between_members_as_percent_of_their_mean_size": 18.3}, "RPBE against r²SCAN+rVV10": {"on_each_member's_sign": {"agree": 3, "disagree": 0}, "on_each_pair's_order": {"agree": 2, "disagree": 0, "too_close_to_tell": 1}, "mean_difference": 0.078, "mean_absolute_difference_as_percent_of_the_mean_size": 14.9, "mean_absolute_difference_in_changes_between_members_as_percent_of_their_mean_size": 27.8}}}, {"quantity": "adsorption energy at the step's foot, in eV", "methods_and_checks": ["Plane-wave PAW in the DFT code. Sites and paths were searched on a learned potential that was corrected to each member's first method, and were converged in every semilocal one, while any hybrid's values are single points. The steps lie only four to six rows apart, and wider terraces weren't tried. That, the slab's thinness and its k-mesh can each move a small value by a large part of itself. An adsorption energy is from the clean slab and the free atom, and is negative where the atom binds. Against 26 measured adsorption energies of metal atoms, nearly all on metals, r²SCAN+rVV10's median error is 26% (0.53 eV; always guessing the measured median gives 15%), and it binds too strongly in 21. That misses our mark of 10%."], "members": [{"member": "a B step (with a triangular microfacet) of Cu(111)", "r²SCAN+rVV10": -2.641, "PBEsol": -2.556, "RPBE": -1.854}, {"member": "a close-packed step of Cu(100)", "r²SCAN+rVV10": -2.531, "PBEsol": -2.449, "RPBE": -1.76}, {"member": "an A step (with a square microfacet) of Cu(111)", "r²SCAN+rVV10": -2.551, "PBEsol": -2.463, "RPBE": -1.772}], "agreement": {"margin": 0.02, "all methods": {"on_each_member's_sign": {"agree": 3, "disagree": 0}, "on_each_pair's_order": {"agree": 2, "disagree": 0, "too_close_to_tell": 1}}, "PBEsol against r²SCAN+rVV10": {"on_each_member's_sign": {"agree": 3, "disagree": 0}, "on_each_pair's_order": {"agree": 2, "disagree": 0, "too_close_to_tell": 1}, "mean_difference": 0.085, "mean_absolute_difference_as_percent_of_the_mean_size": 3.3, "mean_absolute_difference_in_changes_between_members_as_percent_of_their_mean_size": 5.5}, "RPBE against r²SCAN+rVV10": {"on_each_member's_sign": {"agree": 3, "disagree": 0}, "on_each_pair's_order": {"agree": 2, "disagree": 0, "too_close_to_tell": 1}, "mean_difference": 0.779, "mean_absolute_difference_as_percent_of_the_mean_size": 30.3, "mean_absolute_difference_in_changes_between_members_as_percent_of_their_mean_size": 14.5}}}]}